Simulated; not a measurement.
{"formula": "Li3MnH7", "space_group": "Cm", "property": "refractive index and optical absorption", "method": {"name": "r²SCAN by independent particles, moved to HSE06's gap, without excitons, local fields, phonons or spin–orbit coupling", "program": "dft", "known_error": "We have no test on magnets, and in our tests on 54 other crystals with direct gaps over 1.2 eV, it missed the refractive index measured below the gap by 3% on average."}, "notes": ["The onsets share the error of HSE06's gap. In our tests on 44 magnetic insulators of 3d metals, HSE06 missed the measured gap, mostly an edge of absorption, by 0.7 eV on average, and was usually too wide.", "The remaining notes are on the crystal's structure and ground state.", "r²SCAN can choose the wrong magnetic order, or give one to a crystal that really has none."], "caution": "Some of these results are doubtful; see the notes after them.", "structure": {"cell": {"a": 6.711, "b": 7.02, "c": 4.691, "beta": 134.5}, "sites": [["Li", "2a", 0, 0, 0], ["Li", "4b", 0.0331, 0.2686, 0.5139], ["Mn", "2a", 0.5155, 0, 0.9782], ["H", "2a", 0.2164, 0, 0.8329], ["H", "2a", 0.3454, 0, 0.5104], ["H", "2a", 0.6886, 0, 0.4516], ["H", "4b", 0.2353, 0.3709, 0.0489], ["H", "4b", 0.447, 0.2171, 0.9539]], "relaxed_in": "r²SCAN", "starting_structure": "a calculated one from the Alexandria database"}, "values": {"refractive_index_at_long_wavelengths": 1.95, "electronic_permittivity": 3.79, "refractive_index_at_589_nm": 1.99, "refractive_index_at_589_nm_by_polarisation": {"perpendicular to the ab plane": 1.93, "along a": 2.02, "along b": 2.03}, "birefringence_at_long_wavelengths": 0.089, "birefringence_at_589_nm": 0.094, "abbe_number": 28, "onset_of_direct_absorption_at_1_per_μm_eV": 3.91, "onset_above_band_gap_eV": 1.09, "onset_of_direct_absorption_at_10_per_μm_eV": 5.29, "direct_absorption_at_589_nm_per_μm": 0, "efficiency_of_an_ideal_solar_cell_0.5_μm_thick_by_direct_absorption_percent": 0.8}, "ground_state": {"method": "r²SCAN", "program": "dft", "energy_above_hull_meV_per_atom": 44, "magnetic_order": "antiferromagnetic"}, "notes_on_the_results": {"notes": ["Every transition is moved up by 2.01 eV, which makes the least direct gap 2.82 eV, as in HSE06. That is also its band gap.", "The transition across r²SCAN's least direct gap is forbidden or nearly so: its Kane energy 2|p|²/m is under 0.01 eV. The first transition at that point whose mean Kane energy is 1 eV or more lies 2.97 eV higher.", "Direct absorption that is under 1 per μm, but can still matter in a thick piece, begins at the least direct gap of 2.82 eV.", "Some polarisation reaches 1 per μm at 3.27 eV, but from 3.32 to 3.89 eV none does, and only at 4.38 eV do they all. The first polarisation lies along b and the last at 7° from a, 90° apart. In between, the strongest absorption falls back to 0.00 per μm, at 3.49 eV.", "Up to 10 eV, the mean ε₂, smoothed by 0.1 eV, has peaks of 1.4 at 5.7 eV and 8.6 at 7.3 eV.", "Sunlight (AM1.5G) offers 2.9 mA/cm² above the band gap of 2.82 eV, of which a film 500 nm thick on a mirror, with no reflection at its front, absorbs 0.4. With only the radiative loss of a perfect absorber with that gap, a film's efficiency would be 0.8%. That is as uncertain as the absorption near the edge.", "The shift exceeds the gap that it corrects, so the strength of the absorption near the edge is uncertain. Where that absorption is strong, the index is uncertain too, even at long wavelengths. In a magnet one shift for all transitions is crude, and those within an ion's own shell, which colour many such crystals, are missing.", "A weaker band lies below the main absorption, and the onset at 1 per μm may be either's.", "The remaining notes are on the crystal's structure and ground state.", "A non-collinear magnetic order, of which none was calculated, is likely to be lower.", "Without a U, the gap in r²SCAN of a compound with moments on an open d shell can be several times too narrow."]}, "run_times": {"this_property": ["HSE06 single point with band energies (22 atoms, 54 k-points, bands at 8 k-points, spin-polarised): 36 s on 16 vCPUs (Intel Xeon).", "r²SCAN single point with independent-particle optics (22 atoms, 240 k-points, 120-point k-mesh for the optics, 87 bands, k·p interpolation between the k-points, spin-polarised): 21 s on 16 vCPUs (AMD EPYC).", "r²SCAN single point with independent-particle optics (22 atoms, 240 k-points, 1 k-point for the optics, 36 empty bands, spin-polarised): 46 s on 16 vCPUs (Intel Xeon).", "Together these used 27 vCPU-minutes."]}}